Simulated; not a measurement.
{"formula": "Sr2Pa(SH)S4", "space_group": "Cmc2_1", "property": "elastic stiffness", "method": {"name": "r²SCAN, from the stresses under strains of about 1% with the atoms relaxed, at 0 K", "program": "dft", "known_error": "In our tests of r²SCAN on semiconductors and insulators without moments, the bulk modulus was typically 6% from the measured one (167 crystals), and the shear modulus 4%, mostly too high (57), but no tested crystal had Pa."}, "notes": ["The constants are the independent ones, in Voigt's notation, with x along a and y in the plane of a and b.", "The first three moduli are a polycrystal's, as Hill's means of Reuss's and Voigt's bounds, and they give the sound speeds and the Debye temperature. The hydrostatic bulk modulus is a single crystal's, in the limit of zero pressure. The minimum conductivity is Cahill's estimate of what vibrations alone would carry in the same solid fully disordered, at high temperature, and isn't the crystal's.", "An elastically stable crystal can still have unstable vibrations.", "The values leave out spin–orbit coupling.", "The remaining notes are on the crystal's structure and ground state.", "Few compounds of Pa have been made, so a missing competing phase is likelier than usual.", "The gap in r²SCAN is typically 20 to 30% too narrow, by our tests.", "With spin–orbit coupling a gap in r²SCAN is usually too narrow, so it needn't be nearer the real one than the gap without."], "values": {"bulk_modulus_GPa": 39.7, "shear_modulus_GPa": 22.5, "young_modulus_GPa": 56.7, "poisson_ratio": 0.26, "elastically_stable": true, "elastic_constants_GPa": {"C11": 106, "C12": 20.2, "C13": 24.5, "C22": 61.5, "C23": 26.3, "C33": 56.7, "C44": 20.6, "C55": 24.3, "C66": 20.3}, "density_g_per_cm3": 4.41, "hydrostatic_bulk_modulus_GPa": 38.7, "bulk_modulus_bounds_GPa": [38.7, 40.7], "shear_modulus_bounds_GPa": [21.6, 23.3], "universal_anisotropy_index": 0.43, "bulk_over_shear_modulus": 1.77, "young_moduli_along_x_y_z_GPa": [94.0, 48.5, 42.9], "linear_compressibilities_along_x_y_z_per_TPa": [5.02, 9.98, 10.8], "longitudinal_sound_speed_km_per_s": 3.97, "transverse_sound_speed_km_per_s": 2.26, "mean_sound_speed_km_per_s": 2.51, "debye_temperature_K": 260, "minimum_lattice_thermal_conductivity_W_per_m_K": 0.57}, "structure": {"cell": {"a": 4.117, "b": 17.076, "c": 12.152}, "sites": [["Sr", "4a", 0, 0.1068, 0], ["Sr", "4a", 0, 0.1245, 0.3579], ["Pa", "4a", 0, 0.1955, 0.664], ["H", "4a", 0, 0.4728, 0.2934], ["S", "4a", 0, 0.0538, 0.6276], ["S", "4a", 0, 0.2891, 0.0178], ["S", "4a", 0, 0.3059, 0.3093], ["S", "4a", 0, 0.3507, 0.6739], ["S", "4a", 0, 0.4992, 0.8974]], "relaxed_in": "r²SCAN", "starting_structure": "a calculated one from the Alexandria database"}, "ground_state": {"method": "r²SCAN", "program": "dft", "energy_above_hull_meV_per_atom": 0, "magnetic_order": "none"}, "run_times": {"this_property": ["r²SCAN relaxation in a fixed cell for the elastic constants, 7 runs (18 atoms, 81 k-points): from 11 s (3 steps) to 89 s (7 steps) on 16 vCPUs, summing to 6.0 min."]}}